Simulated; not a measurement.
{"formula": "TaFe2Pt8", "space_group": "C2/m", "property": "orbital make-up of the electronic states", "method": {"name": "r²SCAN, with Löwdin's projections of the states", "program": "our DFT code", "known_error": "In our tests on 61 crystals, our DFT code and VASP agreed within 0.05 eV on a centre and 1 point on a share nine times in ten, but another choice of orbitals often changes a share by 10 to 60% of itself, and typically moves a centre by 0.1 eV, or by 0.3 for an early metal's d and 0.7 for a metal's p."}, "notes": ["Our DFT code projects the states on free atoms' orbitals, made orthogonal by Löwdin's method, and our own script averages over energy, so counts and shares are approximate.", "A shell's centre is the mean energy of the middle 80% of its filled states, over all its element's atoms, and its marks are the means around their 10% and 90% points. Its count includes its share of the bonds, so a formally empty shell has one too.", "Energies are from the Fermi level, and states are counted down to −12 eV, or −17 for Ta 5d. A shell may have gaps between its marks, so its centre is a mean and needn't be a level. Weight in a distant band can pull a mark far out, and the centre too.", "Densities of states are of both spins, and are converged to about 5%, except beside narrow peaks and in dips. Those at the Fermi level are averaged over about 0.1 eV, so beside a steep edge they take in its tail.", "The rest of the states lies in shells that aren't named, such as most elements' outer s, or in no orbital, as between the atoms. Most metals' empty p shells aren't projected on, so their neighbours' counts and shares take in part of that weight.", "These states are calculated without spin–orbit coupling, which would split Pt 5d and Ta 5d.", "The remaining notes are on the crystal's structure and ground state.", "r²SCAN puts the magnetic metals Cr, Fe and Co too low in energy beside many of their compounds, so one that has been made can seem unstable, most of all where that element is among its competing phases.", "r²SCAN can give a metal moments that are too large, or that the real one lacks, and can choose the wrong order."], "structure": {"cell": {"a": 14.027, "b": 3.944, "c": 6.267, "beta": 107.53}, "sites": [["Ta", "2a", 0, 0, 0], ["Fe", "4i", 0.2795, 0, 0.3552], ["Pt", "4i", 0.104, 0, 0.4525], ["Pt", "4i", 0.1817, 0, 0.9184], ["Pt", "4i", 0.3603, 0, 0.812], ["Pt", "4i", 0.4564, 0, 0.2732]], "relaxed_in": "r²SCAN", "starting_structure": "a calculated one from the Alexandria database"}, "values": {"filled_shells": {"Ta 5d": {"electrons_per_atom": 3.8, "centre_eV": -3.79, "lower_mark_eV": -6.6, "upper_mark_eV": -0.7}, "Fe 3d": {"electrons_per_atom": 6.4, "centre_eV": -3.87, "lower_mark_eV": -5.9, "upper_mark_eV": -1.1}, "Pt 5d": {"electrons_per_atom": 9.0, "centre_eV": -3.66, "lower_mark_eV": -6.2, "upper_mark_eV": -1.1}}, "states_at_the_fermi_level_per_eV_per_atom": 0.65, "mean_states_per_eV_per_atom_in_ranges_from_the_fermi_level": {"−1.5 to 0 eV": 0.84, "−0.3 to 0 eV": 0.79, "0 to 0.3 eV": 0.52, "0 to 1.5 eV": 0.73}, "shares_at_the_fermi_level_percent": {"Pt 5d": 57, "Fe 3d": 17, "Ta 5d": 10, "the rest": 17}, "states_at_the_fermi_level_per_eV_per_atom_of_its_element": {"Ta 5d": 0.68, "Fe 3d": 0.59, "Pt 5d": 0.5}}, "ground_state": {"method": "r²SCAN", "program": "our DFT code", "energy_above_hull_meV_per_atom": 47, "magnetic_order": "ferromagnetic"}, "notes_on_the_results": {"notes": ["Within 1.5 eV of the Fermi level the density of states, per eV and atom and averaged over about 0.1 eV, is highest (1.12) at the lower end of that range. Within 1.5 eV of the Fermi level it is lowest (0.48) at +0.20 eV."]}, "run_times": {"this_property": ["Our DFT code, r²SCAN single point with density of states (11 atoms, 486 k-points, 3,179-point k-mesh for the density of states, spin-polarised): 2.9 min on 16 vCPUs (AMD EPYC)."]}}